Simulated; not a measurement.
{"reaction": "ZnH(NEt2) → ZnH + NEt2", "what": "Loss of NEt2 from (diethylamido)hydridozinc as a radical, in the gas", "ligands": {"NEt2": "diethylamido"}, "about": "Each species is calculated as one uncharged molecule in vacuum, in its lowest form found, whatever its form in a real solid, liquid or vapour. Molecules are chosen to fill series, and some have never been made.", "series": ["Loss of NEt2 from MH(NEt2) as a radical, in the gas", "Loss of X from ZnHX as a radical, in the gas", "Loss of NEt2 from Zn(NEt2)Z as a radical, in the gas"], "method": {"program": "The DFT code, in Gaussian basis sets, with all electrons and scalar relativity (X2C).", "structures": "Shapes, conformers and spins were searched with the learned potential OrbMol-v2. The lowest few of each spin were then relaxed in PBE0-D3(BJ), which also gave the harmonic vibrations. That used x2c-TZVPPall on C and H, and the energies' basis on other atoms.", "energies": "Single points on those structures, each with a search for lower electronic states, in x2c-TZVPPall (quadruple zeta from K on) with added diffuse functions, and with no counterpoise correction. Open shells are unrestricted, and so is a singlet where that lowers it. Each species has the spin that is lowest in ωB97M-V, which is the main method. ωB97M(2) is a double hybrid.", "CCSD(T)": "On restricted Hartree–Fock orbitals, in x2c-TZVPPall, plus MP2's change on going to x2c-QZVPPall with added diffuse functions. Hf to Hg instead have cc-pwCVTZ-PP and cc-pwCVQZ-PP, with core potentials. The valence is correlated, with any shells just under it, and the rest is frozen. It isn't extrapolated to a complete basis.", "thermal_terms": "An ideal gas at 1 bar, of rigid rotors with PBE0-D3(BJ)'s unscaled harmonic vibrations. The entropy of modes under about 100 cm⁻¹ is damped by Grimme's formula. Only one conformer counts, so entropies and free energies of floppy molecules are rough. All the methods share these terms, and the spin–orbit shift.", "charges_and_bond_orders": "Intrinsic charges and spin populations come from the DFT code's own form of intrinsic atomic orbitals, and bond orders are Wiberg–Mayer indices in similar orbitals.", "spin_orbit_coupling": "Only degenerate radicals' first-order lowering is counted, from their PBE0 orbitals, or for a free atom from the DFT code's built-in PBE atom."}, "check_against_measurements": "This reaction counts as unchecked, as the check had too few cases like it. On 36 measured main-group bond enthalpies (nearly all to H, halogens or alkyls, and none of them to Ga or In), ωB97M-V is off by a mean of 10 kJ/mol (3.1%), and passes the marks that were set beforehand.", "check_of_the_search": "Of 139 random reactions that were searched again, with 2.5 times the effort and other random starts, 0 of 263 species and 2 of 32 saddles came out over 4 kJ/mol lower. The largest fall in a barrier was 41 kJ/mol (13%). The reaction enthalpies moved by a mean of 0.1 kJ/mol (0.04%). That leaves out 1 whose repeat hadn't ended.", "doubts": ["Some of these results are doubtful; see the notes after them."], "products_less_reactants": {"enthalpy_at_298_K_kJ_per_mol": {"ωB97M-V": 298.3, "PBE0-D3(BJ)": 283.4, "r²SCAN-D4": 281.6, "ωB97M(2)": 311.2, "CCSD(T)": 325.9}, "agreement": "The 5 values agree on its sign. They span 44 kJ/mol, or 15% of ωB97M-V's.", "its_parts_kJ_per_mol": {"ωB97M-V electronic energy": 311.4, "spin–orbit shift": 0.0, "PBE0-D3(BJ) zero-point energy": -17.2, "heating to 298 K": 4.1}, "PBE0-D3(BJ)_entropy_at_298_K_J_per_mol_K": 164, "ωB97M-V_Gibbs_energy_at_1_bar_kJ_per_mol": {"298 K": 249, "500 K": 216, "700 K": 184}, "D3(BJ)_dispersion's_part_of_PBE0's_value_kJ_per_mol": 10.4}, "the_broken_bond_in_PBE0-D3(BJ)": {"ligand": "NEt2", "distances_Å": {"Zn–N": 1.813}, "bond_order": 0.45, "relaxed_force_constant_N_per_m": 335, "ligand's_intrinsic_charge_e": -0.7, "ligand's_Bader_charge_e": -0.54, "electronic_energy_to_part_the_unrelaxed_fragments_kJ_per_mol": 301, "their_relaxation_afterwards_kJ_per_mol": {"the rest": -4, "the ligand": -2}}, "ceilings_on_the_rate": {"method": "A rough ceiling, as no path was searched: the equilibrium constant, times the rate at which the two products would rejoin if every collision of hard spheres 5 Å across did so, and at most kT/h. A barrier to rejoining, a change of spin or the need to line up makes the real rate lower, perhaps by powers of ten. It's the forward rate alone, in the high-pressure limit, so a small molecule at a reactor's pressure can be far slower, and a surface far faster. The rates aren't checked against measurements, and an error of 10 kJ/mol changes one 8-fold at 300 °C. The methods share their entropies, whose error can be tenfold too, and isn't in the spread.", "200 °C": {"log10_of_the_rate_per_s": {"ωB97M-V": -14.5, "PBE0-D3(BJ)": -12.9, "r²SCAN-D4": -12.7, "ωB97M(2)": -16.0, "CCSD(T)": -17.6}, "spread_across_methods_in_powers_of_ten": 4.9, "in_ωB97M-V": {"set_by": "the products' parting", "ΔH_kJ_per_mol": 298, "log10_of_the_prefactor_of_exp(−ΔH/RT)_per_s": 18.4}}, "300 °C": {"log10_of_the_rate_per_s": {"ωB97M-V": -8.8, "PBE0-D3(BJ)": -7.5, "r²SCAN-D4": -7.3, "ωB97M(2)": -10.0, "CCSD(T)": -11.4}, "spread_across_methods_in_powers_of_ten": 4.0, "in_ωB97M-V": {"set_by": "the products' parting", "ΔH_kJ_per_mol": 298, "log10_of_the_prefactor_of_exp(−ΔH/RT)_per_s": 18.3}}, "400 °C": {"log10_of_the_rate_per_s": {"ωB97M-V": -4.8, "PBE0-D3(BJ)": -3.7, "r²SCAN-D4": -3.6, "ωB97M(2)": -5.9, "CCSD(T)": -7.0}, "spread_across_methods_in_powers_of_ten": 3.4, "in_ωB97M-V": {"set_by": "the products' parting", "ΔH_kJ_per_mol": 297, "log10_of_the_prefactor_of_exp(−ΔH/RT)_per_s": 18.2}}}, "species": [{"species": "ZnH(NEt2)", "name": "(diethylamido)hydridozinc", "formula": "C4H11NZn", "spin": "singlet", "starts_relaxed": {"by the learned potential": 32, "by DFT, until clearly higher": 1}, "in_PBE0-D3(BJ)": {"bonds_to_the_centre": [{"ligand": "H", "count": 1, "distances_Å": {"Zn–H": 1.505}, "bond_order": 0.63, "relaxed_force_constant_N_per_m": 236, "ligand's_intrinsic_charge_e": -0.47}, {"ligand": "NEt2", "count": 1, "distances_Å": {"Zn–N": 1.813}, "bond_order": 0.45, "relaxed_force_constant_N_per_m": 335, "ligand's_intrinsic_charge_e": -0.7}], "angles_degrees": {"H–Zn–N": [180]}, "centre's_charge_e": {"intrinsic": 1.17, "Bader": 0.87}, "dipole_moment_D": 0.7, "highest_filled_level_eV": -5.7, "orbital_gap_eV": 5.45, "zero_point_energy_kJ_per_mol": 379.2, "entropy_at_298_K_J_per_mol_K": 377, "strongest_harmonic_infrared_bands_[cm⁻¹,km/mol]": [[1227, 90], [1246, 67], [2011, 125], [2947, 323], [3125, 62]], "atoms_Å": "Zn 0.000 0.000 0.000; H -0.130 -0.772 1.285; C 0.984 2.828 -0.243; C 0.633 2.283 -1.611; N 0.157 0.929 -1.549; C -0.188 0.382 -2.832; C -0.687 -1.043 -2.731; H 0.110 2.825 0.415; H 1.773 2.231 0.226; H 1.345 3.855 -0.306; H 1.521 2.349 -2.262; H -0.123 2.937 -2.074; H -0.961 0.999 -3.320; H 0.683 0.409 -3.509; H -0.944 -1.445 -3.712; H -1.584 -1.100 -2.107; H 0.078 -1.697 -2.298"}}, {"species": "ZnH", "name": "zinc monohydride", "formula": "HZn", "spin": "doublet", "⟨S²⟩_in_ωB97M-V": 0.756, "starts_relaxed": {"by the learned potential": 8, "by DFT, until clearly higher": 1}, "in_PBE0-D3(BJ)": {"bonds_to_the_centre": [{"ligand": "H", "count": 1, "distances_Å": {"Zn–H": 1.599}, "bond_order": 0.59, "relaxed_force_constant_N_per_m": 145, "ligand's_intrinsic_charge_e": -0.54}], "centre's_charge_e": {"intrinsic": 0.54, "Bader": 0.32}, "centre's_intrinsic_spin_population": 0.54, "dipole_moment_D": 0.49, "highest_filled_level_eV": -5.47, "orbital_gap_eV": 3.16, "zero_point_energy_kJ_per_mol": 9.4, "entropy_at_298_K_J_per_mol_K": 204, "strongest_harmonic_infrared_bands_[cm⁻¹,km/mol]": [[1575, 178]], "atoms_Å": "Zn 0.000 0.000 0.000; H -1.233 0.413 0.929"}}, {"species": "NEt2", "name": "diethylaminyl radical", "formula": "C4H10N", "smiles": "CC[N]CC", "spin": "doublet", "⟨S²⟩_in_ωB97M-V": 0.754}], "notes_on_the_results": {"doubts": ["ωB97M-V's reaction energy is 28 kJ/mol below CCSD(T)'s 339 (both electronic), so the main value is unsure."]}, "run_times": ["search over shapes, conformers and spins, with the learned potential OrbMol-v2, 3 runs (2 to 17 atoms): 16 to 92 s each on 4 vCPUs (AMD EPYC).", "PBE0-D3(BJ) relaxations and vibrations, in the DFT code (17 atoms): 140 s on 8 vCPUs (AMD EPYC).", "single points in four functionals, with PBE0's charges and bond orders, in the DFT code (17 atoms): 86 s on 8 vCPUs (AMD EPYC).", "PBE0-D3(BJ) relaxations and vibrations, in the DFT code, 2 runs (2 to 15 atoms): 15 to 48 s each on 4 vCPUs (AMD EPYC).", "single points in four functionals, with PBE0's charges and bond orders, in the DFT code, 2 runs (2 to 15 atoms): 15 to 64 s each on 4 vCPUs (AMD EPYC).", "CCSD(T) in a triple-zeta basis, and MP2 in a quadruple-zeta one, in the DFT code, 2 runs (15 to 17 atoms): 129 to 296 s each on 16 vCPUs (AMD EPYC).", "CCSD(T) in a triple-zeta basis, and MP2 in a quadruple-zeta one, in the DFT code (2 atoms): 11 s on 4 vCPUs (AMD EPYC).", "PBE0-D3(BJ) single points of the two unrelaxed fragments, in the DFT code (15 atoms): 9 s on 4 vCPUs (AMD EPYC)."]}